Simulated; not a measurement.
{"formula": "Ba4Zn4N", "space_group": "I4/mmm", "property": "optical response and colour of a metal", "method": {"name": "r²SCAN", "program": "dft", "known_error": "In our tests on 21 metals, its reflectance near 633 nm missed the measured one by 4 percentage points in the median, but by 19 to 28 in copper, TiN and AuAl₂, and in an earlier test by 38 in VN."}, "notes": ["The spectrum is that of independent particles, without local fields or spin–orbit coupling. The free electrons' damping isn't calculated, but taken as 0.1 eV. The transitions between bands are smeared by 0.1 eV, and their lifetimes, which would smooth peaks and dips, are left out.", "A reflectance is a flat surface's at normal incidence, and the colour is that of its mirror reflection in daylight. They and ε are means over polarisations. The film is free-standing and has that mean ε, and the sunlight is AM1.5G. The sphere is far smaller than the wavelength, and a value for a range is a mean over photon energy. The dip is the lowest clear local minimum from 390 to 750 nm, and its place is only rough.", "The lowest plasmon is taken as the first energy at which ε₁ rises through zero with an ε₂ under 2, or under 5 if that zero is sharp. The strongest peak of energy loss can lie far higher. Over 8 eV ε₁ often grazes zero, so the plasmon can be many eV wide, and another zero could have counted. Its energy hasn't been tested against measurement."], "structure": {"cell": {"a": 7.911, "c": 8.689}, "sites": [["Ba", "8h", 0.2486, 0.2486, 0], ["Zn", "4d", 0, 0.5, 0.25], ["Zn", "4e", 0, 0, 0.2249], ["N", "2a", 0, 0, 0]], "relaxed_in": "r²SCAN", "starting_structure": "a calculated one, made by putting other elements into a structure from the Materials Project or the Crystallography Open Database and relaxing it with the learned potential PET-OMat"}, "values": {"unscreened_plasma_energy_of_free_electrons_eV": 4.03, "least_unscreened_plasma_energy_over_polarisations_eV": 3.83, "polarisation_of_plasmon_and_onset": "none, as they are those of the mean ε", "lowest_plasmon_eV": 8.91, "interband_onset_eV": null, "reflectance_percent": {"450 nm": 34, "550 nm": 34, "633 nm": 36, "650 nm": 39}, "permittivity_at_633_nm": {"ε1": -0.68, "ε2": 5.6}, "dip_in_reflectance": {"wavelength_nm": 590, "reflectance_percent": 30}, "interband_ε2": {"0.5 eV": 17, "0.75 eV": 23, "1 eV": 13, "1.25 eV": 10, "1.5 eV": 7.6, "2 eV": 5.3, "3 eV": 5.8, "5 eV": 4.5}, "plasmonic_quality_−ε1/ε2_at_633_nm": 0.12, "colour_CIELAB": {"L*": 66, "a*": -4, "b*": -1, "C*": 4}, "sunlight_absorbed_by_an_opaque_piece_percent": 49, "daylight_through_a_10_nm_film_percent": 51, "width_of_hyperbolic_range_eV": 0.0, "absorption_of_a_small_sphere_in_water_um2_per_um3": {"400 to 700 nm": 32, "700 to 1350 nm": 14}, "mean_interband_ε2_from_800_to_2500_nm": 14}, "ground_state": {"method": "r²SCAN", "program": "dft", "energy_above_hull_meV_per_atom": 79, "magnetic_order": "none"}, "notes_on_the_results": {"notes": ["The free electrons' plasma energy is 4.03 eV (4.1 across c and 3.8 along c). The mean ε₁ first rises through zero at 2.01 eV, but with an ε₂ of 5.6 that is too damped to count as a plasmon. The lowest zero that is sharp, or has little loss, is the plasmon at 8.91 eV. By axis, the lowest plasmons are: 6.94 eV (a zero at 2.03 eV is too damped) across c and none under 8 eV (a zero at 1.99 eV is too damped) along c.", "Up to 8 eV, the mean ε₂ of the transitions between bands has local peaks of 8.2 at 2.4 eV and 5.9 at 4.6 eV. It is already over 1 at 0.3 eV, the lowest energy that is looked at, so no onset is given. A clear window, in which it stays under 1 just above the plasmon, is looked for only where the plasmon lies under 5 eV.", "Between 0.5 and 5 eV, a small sphere of it in water absorbs with its most prominent peak at 1.88 eV, where its cross-section for each volume is 32 μm² per μm³ and ε is −1.9 + 5.3i for the polarisation that absorbs most. By 5 eV that cross-section has risen further, to 87. The sphere's plasmon needs ε₁ near −3.5 and a small ε₂.", "From 2.71 eV to 3.49 eV, ε₁ is negative for one polarisation and positive for another, and that is the widest of several such stretches. But to count as hyperbolic it has to be larger in size than ε₂ in both, and no such range is 0.05 eV wide. Within that stretch it comes nearest at 3.12 eV, where ε is −0.94 + 5.4i across c and 1.2 + 5.0i along c."]}, "run_times": {"this_property": ["r²SCAN single point with independent-particle optics (9 atoms, 6×6×6 k-mesh, 143 bands, k·p interpolation between the k-points): 82 s on 4 vCPUs (AMD EPYC)."]}}